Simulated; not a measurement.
{"formula": "MgRh6Al5", "space_group": "Immm", "property": "Bader charges", "method": {"name": "r²SCAN, with Bader's analysis of the density", "program": "our DFT code", "known_error": "In our tests on over 100 crystals, our DFT code's and VASP's mean charges of an element differed by 0.01 e in the median, and by about 0.3 e at most, in perchlorates, where our DFT code's match a calculation with all the electrons."}, "notes": ["Sites are numbered by element in the order of the structure's list, and are given only where an element's atoms differ by 0.05 e or more.", "A Bader charge is not an oxidation state: in a salt it's usually smaller, and in an alloy it also counts how the atoms share the space.", "Our own script averages the atoms' charges, and gives any maximum of the density on a bond between two like atoms of a non-metal or metalloid to those atoms.", "Electrons between the atoms, as in an electride, count as an atom's unless the density has a maximum there."], "values": {"mean_charges_e": {"Mg": 1.61, "Rh": -1.97, "Al": 2.04}, "charges_of_unlike_sites_e": {"Al1": 2.03, "Al2": 2.08, "Al3": 2.01}, "mean_basin_volumes_Å3": {"Mg": 4.7, "Rh": 21.6, "Al": 5.2}}, "structure": {"cell": {"a": 4.228, "b": 5.984, "c": 12.679}, "sites": [["Mg", "2a", 0, 0, 0], ["Rh", "4h", 0, 0.2428, 0.5], ["Rh", "8l", 0, 0.2536, 0.1694], ["Al", "2d", 0.5, 0, 0.5], ["Al", "4i", 0, 0, 0.3329], ["Al", "4j", 0.5, 0, 0.1647]], "relaxed_in": "r²SCAN", "starting_structure": "a calculated one from the Alexandria database"}, "ground_state": {"method": "r²SCAN", "program": "our DFT code", "energy_above_hull_meV_per_atom": 0, "magnetic_order": "none"}, "run_times": {"this_property": ["Our DFT code, r²SCAN single point with Bader charges (12 atoms, 540 k-points): 30 s on 4 vCPUs (AMD EPYC)."]}}